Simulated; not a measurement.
{"formula": "PdCuAu5", "space_group": "Cmmm", "property": "plasma frequency and Fermi velocity", "method": {"name": "r²SCAN", "program": "The DFT code and BoltzTraP2 26.3.1", "known_error": "In our tests on 28 metals, its plasma frequencies missed the measured ones by 13% in the median and were mostly too high, most of all in the magnets Fe and FeSn, at 1.7 and 2.6 times the measured."}, "notes": ["BoltzTraP2 interpolated the bands from 729 irreducible k-points. The sums over the Fermi surface are at 300 K, without spin–orbit coupling. The plasma frequency is Drude's, unscreened. All electrons are taken to have one mean free path λ, which isn't calculated. Correlations that make electrons heavier are left out."], "structure": {"cell": {"a": 5.624, "b": 7.717, "c": 5.733}, "sites": [["Pd", "2a", 0, 0, 0], ["Cu", "2c", 0.5, 0, 0.5], ["Au", "2d", 0, 0, 0.5], ["Au", "8m", 0.25, 0.25, 0.2442]], "relaxed_in": "r²SCAN", "starting_structure": "a calculated one from the Alexandria database"}, "values": {"plasma_frequency_eV": 6.7, "rms_fermi_velocity_1e5_m_per_s": 10.2, "resistivity_times_mean_free_path_1e-16_ohm_m2": 11.6, "lowest_plasma_frequency_eV": 6.17, "highest_plasma_frequency_eV": 7.29, "resistivity_times_mean_free_path_along_best_axis_1e-16_ohm_m2": 10.3, "resistivity_times_mean_free_path_along_worst_axis_1e-16_ohm_m2": 12.8}, "ground_state": {"method": "r²SCAN", "program": "dft", "energy_above_hull_meV_per_atom": 101, "magnetic_order": "none"}, "notes_on_the_results": {"notes": ["The plasma frequency is 7.29 eV along c, 6.59 along a and 6.17 along b, with a root mean square of 6.70. On their own k-mesh, these sums have 0.29 states per eV and atom at the Fermi level.", "The resistivity times λ is 10.3 × 10⁻¹⁶ Ω m² along c, 12.0 along a and 12.8 along b, with a harmonic mean of 11.6."]}, "run_times": {"this_property": ["r²SCAN single point with band energies (7 atoms, 384 k-points, bands at 108 k-points): 28 s on 4 vCPUs (Intel Xeon).", "r²SCAN single point with band energies, 4 runs (7 atoms, 384 k-points): from 6 s (bands at 256 k-points) to 23 s (bands at 320 k-points) on 16 vCPUs, summing to 73 s.", "BoltzTraP2, band interpolation and Boltzmann transport, 3 runs (7 atoms, 5 bands): from 11 s (108 irreducible k-points) to 13 s (729 irreducible k-points) on 4 vCPUs (AMD EPYC), summing to 36 s.", "Together these used 24 vCPU-minutes."]}}